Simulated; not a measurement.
{"formula": "Ca3Sc2Si3O12", "space_group": "Ia-3d", "property": "electric field gradients and quadrupole couplings", "method": {"name": "r²SCAN", "program": "dft", "known_error": "In our tests on 74 crystals, 83 quadrupole couplings of various elements lay typically 10% from the measured ones, and within 25% four times in five, though small ones can be far off."}, "notes": ["The gradients are for atoms at rest. Vzz is the tensor's principal value of largest size. A coupling is the size of eQVzz/h, for the isotope's tabulated quadrupole moment Q (Stone, IAEA, INDC(NDS)-0833, 2021).", "The remaining notes are on the crystal's structure and ground state.", "The gap in r²SCAN is typically 20 to 30% too narrow, by our tests."], "values": {"sites": {"Ca": {"Vzz_1e21_V_per_m2": -3.4, "asymmetry": 0.37, "isotope": "43Ca", "quadrupole_coupling_size_MHz": 3.35, "highest_NQR_line_MHz": 0.709}, "Sc": {"Vzz_1e21_V_per_m2": 2.07, "asymmetry": 0.0, "Vzz_axis": "along ⟨111⟩", "isotope": "45Sc", "quadrupole_coupling_size_MHz": 11.0, "highest_NQR_line_MHz": 2.36}, "Si": {"Vzz_1e21_V_per_m2": -1.77, "asymmetry": 0.0}, "O": {"Vzz_1e21_V_per_m2": 5.79, "asymmetry": 0.25, "isotope": "17O", "quadrupole_coupling_size_MHz": 3.58, "highest_NQR_line_MHz": 1.06}}}, "structure": {"cell": {"a": 12.242}, "sites": [["Ca", "24c", 0.125, 0, 0.25], ["Sc", "16a", 0, 0, 0], ["Si", "24d", 0.375, 0, 0.25], ["O", "96h", 0.0402, 0.0504, 0.6586]], "relaxed_in": "r²SCAN", "starting_structure": "a measured one from the Crystallography Open Database"}, "ground_state": {"method": "r²SCAN", "program": "dft", "energy_above_hull_meV_per_atom": 0, "magnetic_order": "none"}, "notes_on_the_results": {"notes": ["Among the atoms of Sc, Vzz lies along 4 different directions."]}, "run_times": {"this_property": ["r²SCAN single point with electric field gradients (80 atoms, 4×4×4 k-mesh): 11 s on 16 vCPUs (AMD EPYC)."]}}